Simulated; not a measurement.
{"formula": "Li2PbBeO4", "space_group": "I-4", "property": "Bader charges", "method": {"name": "r²SCAN, with Bader's analysis of the density", "program": "our DFT code", "known_error": "In our tests on over 100 crystals, our DFT code's and VASP's mean charges of an element differed by 0.01 e in the median, and by about 0.3 e at most, in perchlorates, where our DFT code's match a calculation with all the electrons."}, "notes": ["A Bader charge is not an oxidation state: in a salt it's usually smaller, and in an alloy it also counts how the atoms share the space.", "Our own script averages the atoms' charges, and gives any maximum of the density on a bond between two like atoms of a non-metal or metalloid to those atoms.", "The values leave out spin–orbit coupling.", "The remaining notes are on the crystal's structure and ground state.", "The gap in r²SCAN is typically 20 to 30% too narrow, by our tests."], "structure": {"cell": {"a": 4.514, "c": 8.403}, "sites": [["Li", "2a", 0, 0, 0], ["Li", "2c", 0, 0.5, 0.25], ["Pb", "2b", 0, 0, 0.5], ["Be", "2d", 0, 0.5, 0.75], ["O", "8g", 0.205, 0.2691, 0.8573]], "relaxed_in": "r²SCAN", "starting_structure": "a calculated one from the Alexandria database"}, "values": {"mean_charges_e": {"Li": 0.89, "Pb": 1.91, "Be": 1.76, "O": -1.36}, "mean_basin_volumes_Å3": {"Li": 3.0, "Pb": 17.2, "Be": 1.4, "O": 15.2}}, "ground_state": {"method": "r²SCAN", "program": "our DFT code", "energy_above_hull_meV_per_atom": 58, "magnetic_order": "none"}, "run_times": {"this_property": ["Our DFT code, r²SCAN single point with Bader charges (8 atoms, 432 k-points): 18 s on 4 vCPUs (Intel Xeon)."]}}